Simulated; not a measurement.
{"formula": "PrAsSe", "space_group": "P4/nmm", "property": "optical response and colour of a metal", "method": {"name": "r²SCAN", "program": "our DFT code", "known_error": "In our tests on 21 metals, its reflectance near 633 nm missed the measured one by 4 percentage points in the median, but by 19 to 28 in copper, TiN and AuAl₂, and in an earlier test by 38 in VN."}, "notes": ["The spectrum is that of independent particles, without local fields or spin–orbit coupling. The free electrons' damping isn't calculated, but taken as 0.1 eV. The transitions between bands are smeared by 0.1 eV, and their lifetimes, which would smooth peaks and dips, are left out.", "The 4f electrons of Pr are held in the core, so every transition from or to them is missing.", "The lowest plasmon is taken as the first energy at which ε₁ rises through zero with an ε₂ under 2, or under 5 if that zero is sharp. The strongest peak of energy loss can lie far higher.", "The remaining notes are on the crystal's structure and ground state.", "Pr is calculated as trivalent, with its 4f electrons held in the core, so their moment and levels are left out. Its PAW file is pslibrary's, regenerated with an added f projector that was set by agreement with VASP."], "values": {"unscreened_plasma_energy_of_free_electrons_eV": 4.74, "least_unscreened_plasma_energy_over_polarisations_eV": 0.56, "polarisation_of_plasmon_and_onset": "across c", "lowest_plasmon_eV": 2.34, "interband_onset_eV": null, "width_of_clear_window_above_plasmon_eV": 0.0, "reflectance_percent": {"450 nm": 21, "550 nm": 32, "633 nm": 54, "650 nm": 56}, "permittivity_at_633_nm": {"ε1": -0.03, "ε2": 3.8}, "dip_in_reflectance": {"wavelength_nm": 490, "reflectance_percent": 19}, "interband_ε2": {"0.5 eV": 5.6, "0.75 eV": 16, "1 eV": 14, "1.25 eV": 6.7, "1.5 eV": 4.8, "2 eV": 3.4, "3 eV": 3.7, "5 eV": 12}, "plasmonic_quality_−ε1/ε2_at_633_nm": 0.01, "colour_CIELAB": {"L*": 65, "a*": 19, "b*": 21, "C*": 28}, "sunlight_absorbed_by_an_opaque_piece_percent": 48, "daylight_through_a_10_nm_film_percent": 64, "width_of_hyperbolic_range_eV": 1.79, "absorption_of_a_small_sphere_in_water_um2_per_um3": {"400 to 700 nm": 23, "700 to 1350 nm": 4.6}, "mean_interband_ε2_from_800_to_2500_nm": 10}, "structure": {"origin_choice": 2, "cell": {"a": 4.028, "c": 9.133}, "sites": [["Pr", "2c", 0.25, 0.25, 0.2781], ["As", "2a", 0.75, 0.25, 0], ["Se", "2c", 0.25, 0.25, 0.6247]], "relaxed_in": "r²SCAN", "starting_structure": "a calculated one from the Materials Project"}, "ground_state": {"method": "r²SCAN", "program": "our DFT code", "energy_above_hull_meV_per_atom": null, "magnetic_order_without_4f_moments": "none"}, "notes_on_the_results": {"notes": ["A reflectance is a flat surface's at normal incidence, and the colour is that of its mirror reflection in daylight. They and ε are means over polarisations. The film is free-standing, and the sunlight is AM1.5G. The sphere is far smaller than the wavelength, and a value for a range is a mean over photon energy. The dip is the lowest clear local minimum from 390 to 750 nm, and its place is only rough.", "The crystal is so anisotropic that the film is calculated from the whole tensor of ε, and not from its mean. The film's value is the daylight that passes through flat grains which are much wider than the wavelength, averaged over all their orientations, for unpolarised light that falls face on. A single crystal 10 nm thick would pass 60 to 74%, depending on its orientation. A film whose grains are far smaller than its thickness would pass 64%, by Bruggeman's effective medium. We haven't tested either model of the grains against a measured film, and grains of a size between them can give a value outside both.", "The free electrons' plasma energy is 4.74 eV (5.8 across c and 0.6 along c). The plasmon is given for light polarised across c, where the crystal conducts best. With the transitions between bands, the lowest plasmon lies at 2.34 eV, where that polarisation's ε₁ rises through zero and ε₂, with the free electrons' part, is 2.5. With such a loss a zero counts only if its width is under a fifth of its energy, and this one's width is 0.45 eV. By axis, the lowest plasmons are: 2.34 eV across c and none under 8 eV (a zero at 0.11 eV is too damped) along c.", "Up to 8 eV, the mean ε₂ of the transitions between bands has local peaks of 17 at 0.8 eV and 12 at 5.1 eV. For light polarised across c, the ε₂ of the transitions between bands is already over 1 at 0.3 eV, the lowest energy that is looked at, so no onset is given. It is over 1 at the plasmon, so no clear window, in which it would stay under 1, opens there.", "At 633 nm, by axis, ε is −4.8 + 3.2i across c and 9.6 + 4.9i along c. Depending on the polarisation, it reflects 66% across c and 30% along c, a contrast of 36 points.", "Between 0.5 and 5 eV, a small sphere of it in water absorbs with its most prominent peak at 2.07 eV, where its cross-section for each volume is 52 μm² per μm³ and ε is −3.2 + 2.9i for the polarisation that absorbs most. The sphere's plasmon needs ε₁ near −3.5 and a small ε₂.", "From 0.3 eV, the lowest energy that is looked at, to 2.09 eV the crystal is hyperbolic: ε₁ is negative for one polarisation and positive for another, and in both larger in size than ε₂. The loss matters least at 0.50 eV, where ε is −128 + 33i across c and 10 + 2.7i along c. Its upper end is set by the negative ε₁, and just beyond it ε is −2.8 + 2.8i across c."]}, "run_times": {"this_property": ["Our DFT code, r²SCAN single point with independent-particle optics (6 atoms, 216 k-points, 52 empty bands): 9.9 min on 4 vCPUs (AMD EPYC)."]}}